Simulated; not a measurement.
{"formula": "K2PbZrTe4", "space_group": "P2/m", "property": "refractive index and optical absorption", "method": {"name": "r²SCAN with spin–orbit coupling, by independent particles, with the shift that would give HSE06's gap without the coupling, and without excitons, local fields or phonons", "program": "dft", "known_error": "In our tests it missed 15 measured gaps of compounds of Tl, Pb or Bi by 0.4 eV on average, mostly too low, and eight refractive indices were 4% too high."}, "notes": ["Each transition is smeared by 0.1 eV, which limits how well an onset is placed.", "The remaining notes are on the crystal's structure and ground state.", "Without spin–orbit coupling, the gap in r²SCAN+rVV10 of a compound of Pb, Bi or Po can be far wider than the real one, as it is in PbTe and Bi₂Te₃.", "With spin–orbit coupling a gap in r²SCAN+rVV10 is usually too narrow, so it needn't be nearer the real one than the gap without."], "values": {"refractive_index_at_long_wavelengths": 3.22, "electronic_permittivity": 10.3, "refractive_index_at_589_nm": 2.67, "refractive_index_at_589_nm_by_polarisation": {"at 4° from a": 2.52, "along b": 3.14, "nearly perpendicular to the ab plane": 3.14}, "birefringence_at_long_wavelengths": 0.784, "birefringence_at_589_nm": 0.619, "abbe_number": null, "onset_of_direct_absorption_at_1_per_μm_eV": 0.93, "onset_above_band_gap_eV": 0.35, "onset_of_direct_absorption_at_10_per_μm_eV": 1.64, "direct_absorption_at_589_nm_per_μm": 34, "efficiency_of_an_ideal_solar_cell_0.5_μm_thick_by_direct_absorption_percent": 15.2}, "structure": {"cell": {"a": 7.883, "b": 4.39, "c": 8.37, "beta": 106.66}, "sites": [["K", "1a", 0, 0, 0], ["K", "1e", 0.5, 0.5, 0], ["Pb", "1f", 0, 0.5, 0.5], ["Zr", "1g", 0.5, 0, 0.5], ["Te", "2m", 0.264, 0, 0.711], ["Te", "2n", 0.2858, 0.5, 0.2976]], "relaxed_in": "r²SCAN+rVV10", "starting_structure": "a calculated one from the Alexandria database"}, "ground_state": {"method": "r²SCAN+rVV10", "program": "dft", "energy_above_hull_meV_per_atom": 0, "magnetic_order": "none"}, "notes_on_the_results": {"notes": ["Every transition is moved up by 0.30 eV, which without the coupling would make the least direct gap 0.85 eV, as in HSE06. The coupling narrows r²SCAN's least direct gap by 0.13 eV, to 0.41 eV, which the shift makes 0.72 eV. It narrows r²SCAN's band gap by 0.13 eV, and the same change turns the 0.71 eV in HSE06 into 0.58 eV.", "Some polarisation reaches 1 per μm at 0.74 eV, and at 1.66 eV all of them do, a spread of 0.92 eV. The first polarisation lies along b and the last perpendicular to the ab plane, 90° apart.", "Up to 8 eV, the mean ε₂, smoothed by 0.1 eV, has peaks of 13 at 1.9 eV and 10 at 5.0 eV.", "Light of 589 nm lies above the direct gap, so the index there is the real part of a complex one, which we haven't tested and which can change fast with the wavelength. The mean index doesn't rise from 656 nm to 486, where it is 3.97 and 2.74, so it has no Abbe number.", "Sunlight (AM1.5G) offers 63.1 mA/cm² above the band gap of 0.58 eV, of which a film 500 nm thick on a mirror, with no reflection at its front, absorbs 53.1 by direct transitions. With only the radiative loss of a perfect absorber with that gap, a film's efficiency would be 15.2%.", "Without the coupling, by the same functional and shift, absorption would reach 1 per μm at 1.11 eV, which is 0.40 eV above its band gap of 0.71 eV; the spread between polarisations would be 0.66 eV; at 589 nm the absorption would be 53 per μm and the index 3.15; a film's efficiency would be 17.4%.", "The onsets share the error of HSE06's gap. In our tests on 27 semiconductors to which it gave under 1 eV, HSE06 missed the measured gap by 0.2 eV on average."]}, "run_times": {"this_property": ["r²SCAN single point, 2 runs (8 atoms): 9 s (140 k-points) and 17 s (36 k-points) on 4 vCPUs (Intel Xeon).", "r²SCAN single point with band energies (8 atoms, 80 k-points, bands at 138 k-points): 13 s on 16 vCPUs (Intel Xeon).", "r²SCAN single point with band energies, 3 runs (8 atoms, 80 k-points): from 8 s to 24 s (both of those: bands at 10 k-points) on 4 vCPUs (Intel Xeon), summing to 45 s.", "HSE06 single point with band energies (8 atoms, 54 k-points, bands at 6 k-points): 17 s on 16 vCPUs (AMD EPYC).", "r²SCAN+SOC single point with band energies (8 atoms, 54 k-points, with a search for the band edges over many further k-points): 13 s on 16 vCPUs (Intel Xeon).", "r²SCAN+SOC ground state and band symmetries (8 atoms, 96 k-points): 81 s on 16 vCPUs (Intel Xeon).", "r²SCAN+SOC single point with independent-particle optics (8 atoms, 150 k-points, 1,200-point k-mesh for the optics, 214 bands): 3.7 min on 16 vCPUs (AMD EPYC).", "r²SCAN single point with independent-particle optics (8 atoms, 150 k-points, 1,200-point k-mesh for the optics, 107 bands): 30 s on 16 vCPUs (AMD EPYC).", "r²SCAN single point with independent-particle optics (8 atoms, 120 k-points, 60-point k-mesh for the optics, 107 bands, k·p interpolation between the k-points): 42 s on 4 vCPUs (Intel Xeon).", "Together these used 1.8 vCPU-hours."]}}